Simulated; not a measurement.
{"fragment": "Rh(CH3C(O)CC(CH3)O)", "formula": "RhC5H6O2", "face": "RhAl(110)", "about": "Part of a network of reactions for the thermal atomic layer deposition of RhAl on itself. The slab was cut from the crystal at rev-vdW-DF2's lattice (a = 2.990 Å), and is 6.4 Å thick, with its lowest 50% of atoms held and Al and Rh outermost. In rev-vdW-DF2 it had the lowest surface energy of 8 endings of 5 low-index faces that aren't polar, each in its smallest cell, at chemical potentials midway between those of the film's equilibria with its two neighbouring solids. In rev-vdW-DF2's tests of this slab with Cl, CO and an adatom, a finer k-mesh than the energies' moved an energy of adsorption by up to 0.04 eV (2.3%), a wider cell (where the site was the same) by 0.009 eV (0.5%), and more held layers by 0.06 eV (3.7%), where the percentages are of those energies' mean size.", "method": "Plane-wave PAW DFT. rev-vdW-DF2 made the structures and vibrations, from starts that learned potentials proposed, and r²SCAN+rVV10, optB88-vdW and RPBE are single points on those structures. optB88-vdW is close kin to rev-vdW-DF2, so their agreement shows little, and RPBE has no dispersion, so it binds large fragments too weakly. A star marks what is adsorbed. Each fragment is alone in its cell on a clean face, where a film that grows is crowded and rough. Energies are electronic, with no zero-point energy unless they say so. The slab is Al32Rh32, with its lowest 32 atoms held, in a cell of 1.01 nm² by 25 Å, with a dipole correction. Its k-mesh is 2×2 shifted for structures and 3×3 for energies, which are extrapolated from a Gaussian smearing of 0.2 eV. Each energy had a search for lower electronic states. rev-vdW-DF2's also tested for a magnet, and the other methods have spin only where it found one. Free molecules and solids were relaxed in rev-vdW-DF2 too, in cells and meshes of their own, and each method has one cutoff for them and the slab. Atoms count as bonded within 1.22 times the sum of their covalent radii plus 0.1 Å, and hollows of different stacking aren't told apart. Wavenumbers are with the slab held still, so by the reduced mass the stretch of a bond to one of its atoms is too low, by up to about half where that atom is much the lighter.", "search": "The learned potential PET-MAD relaxed 112 starts, which were made by docking it at random sites. It then tried 96 changes to the lowest. Another learned potential relaxed 144 more starts. DFT relaxed 5 of the proposed structures.", "known_errors": ["Against 9 binding energies of H, O and small molecules on Ru, Rh and Ir, derived from measurements, the mean absolute error was 0.33 eV (29% of the mean size) in rev-vdW-DF2, 0.49 (43%) in r²SCAN+rVV10, 0.33 (29%) in optB88-vdW and 0.29 (25%) in RPBE. In rev-vdW-DF2, all of them were too strong. RPBE's error is mostly that of NH₃ and two alkanes, which it binds too weakly or not at all. In rev-vdW-DF2, 7 differences between them of over 0.2 eV (0.61 on average) were 25% off, and 100% had the right sign. So rev-vdW-DF2 missed our pass mark (0.2 eV and 25%, with differences under 50% off and 85% right in sign). Trends between faces are barely tested. No measured case had a halogen, a precursor or a large ligand, or was on Mo or a compound.", "In all 26 whole reactions that were checked against tabulated enthalpies (of metal halides, carbonyls and RuO₄), all four methods put the way from the gaseous precursor to the film too far uphill, by a mean 1.6 to 1.9 eV a molecule (47% to 57% of the mean size). Their spread doesn't show this error, and how it's shared among the steps is unknown.", "A random 75 early fragments were searched again, about three times as hard and from another seed. In rev-vdW-DF2 that found a state over 0.1 eV lower (3% of a mean formation energy) in 6 of them, by at most 0.8 eV. The larger ones among them had had about 50 to 65 starts on PET-MAD, where later ones have 112."], "formation_energy_eV": {"reaction": "Rh(solid) + 5 CH4(g) + 2 H2O(g) → Rh(CH3C(O)CC(CH3)O)* + 9 H2(g)", "rev-vdW-DF2": 5.28, "r²SCAN+rVV10": 5.92, "optB88-vdW": 5.02, "RPBE": 7.26, "range": "2.24 eV, 38% of their mean size (0.90 eV without RPBE)", "signs": "agree"}, "in_rev-vdW-DF2": {"bonded": "Rh to 2 Al and 1 Rh; O to 1 Al (×2); C to 1 Rh", "bonds_to_the_slab_Å": {"Rh1–Al(s)": [2.29, 2.62], "Rh1–Rh(s)": [2.65], "O7–Al(s)": [1.86], "C8–Rh(s)": [2.13], "O14–Al(s)": [1.86]}, "own_bonds_Å": {"Rh1–C2": 2.37, "Rh1–H3": 1.9, "C2–H3": 1.18, "Rh1–C6": 2.22, "C2–C6": 1.51, "C6–O7": 1.33, "Rh1–C8": 2.25, "C6–C8": 1.45, "C8–C9": 1.43, "C9–C10": 1.51, "C9–O14": 1.3}, "bader_charge_e": -1.99, "bader_charges_e": {"Rh1": -0.62, "C2": -0.03, "C6": 0.58, "O7": -1.3, "C8": -0.22, "C9": 0.71, "C10": 0.02, "O14": -1.31}, "work_function_eV": {"clean": 5.05, "with_it": 4.1}, "d_band_centre_of_the_bonded_atoms_when_clean_eV": -1.61, "largest_move_of_a_slab_atom_Å": 0.36, "poses_and_their_eV_above_it_on_the_structures_mesh": [["Rh to 2 Al and 1 Rh; O to 1 Al (×2); C to 1 Rh", 0.0], ["Rh to 2 Al and 1 Rh; O to 1 Al and 1 Rh; C to 1 Rh; O to 1 Al", 0.08], ["Rh to 2 Al and 2 Rh; O to 1 Al (×2); C to 1 Al and 1 Rh; C to 1 Rh", 0.26], ["Rh to 2 Al and 2 Rh; C to 1 Al and 1 Rh; O to 1 Al and 1 Rh", 0.34]], "structure_Å": "Rh1 0.00 0.00 1.72; C2 -1.42 -0.72 3.48; H3 -1.20 0.39 3.15; H4 -2.48 -0.64 3.76; H5 -0.79 -0.90 4.36; C6 -1.27 -1.71 2.36; O7 -2.43 -2.07 1.79; C8 -0.01 -2.25 1.88; C9 1.13 -2.51 2.69; C10 1.09 -2.65 4.19; H11 1.69 -3.53 4.47; H12 1.56 -1.78 4.67; H13 0.07 -2.78 4.58; O14 2.29 -2.81 2.19; Al(s) 0.80 1.91 0.12; Al(s) -0.99 -0.47 -0.29; Rh(s) 1.74 -0.51 -0.22; Al(s) -2.57 -2.94 0.15; Rh(s) 0.05 -2.93 -0.14; Al(s) 2.58 -2.98 0.36"}, "run_times": ["a search for a fragment's poses with the learned potential PET-MAD (78 atoms): 449 s on 16 vCPUs (AMD EPYC).", "relaxations with a learned potential, and not DFT (78 atoms): 28 s on one shared H100.", "rev-vdW-DF2 relaxation of a slab, 6 runs (64 to 78 atoms): 21 to 812 s each on 16 vCPUs (AMD EPYC, Intel Xeon).", "rev-vdW-DF2 single point on a slab, with a search for lower electronic states, 4 runs (64 to 78 atoms): 12 to 164 s each on 16 vCPUs (AMD EPYC).", "r²SCAN+rVV10 single point on a slab, with a search for lower electronic states, 2 runs (64 to 78 atoms): 72 to 106 s each on 16 vCPUs (AMD EPYC).", "optB88-vdW single point on a slab, with a search for lower electronic states, 2 runs (64 to 78 atoms): 21 to 31 s each on 16 vCPUs (AMD EPYC).", "RPBE single point on a slab, with a search for lower electronic states, 2 runs (64 to 78 atoms): 18 to 38 s each on 16 vCPUs (AMD EPYC, Intel Xeon).", "rev-vdW-DF2 force constants of an adsorbate by finite differences in the DFT code, 3 runs (78 atoms): 345 to 452 s each on 16 vCPUs (AMD EPYC, Intel Xeon)."]}